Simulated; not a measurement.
{"formula": "LiGeF5", "space_group": "C2/c", "property": "elastic stiffness", "method": {"name": "r²SCAN, from the stresses under strains of about 1% with the atoms relaxed, at 0 K", "program": "dft", "known_error": "In our tests of r²SCAN on semiconductors and insulators without moments, the bulk modulus was typically 6% from the measured one (167 crystals), and the shear modulus 4%, mostly too high (57)."}, "notes": ["The constants are the independent ones, in Voigt's notation, with x along a and y in the plane of a and b.", "The remaining notes are on the crystal's structure and ground state.", "The gap of a halide in r²SCAN is typically 25 to 35% too narrow, by our tests."], "caution": "Some of these results are doubtful; see the notes after them.", "values": {"bulk_modulus_GPa": null, "shear_modulus_GPa": null, "young_modulus_GPa": null, "poisson_ratio": null, "elastically_stable": null, "elastic_constants_GPa": {"C11": 56.5, "C12": 24.5, "C13": 33.4, "C22": 14.8, "C23": 15.5, "C33": 104, "C44": 13.7, "C55": 35.7, "C66": 9.2, "C15": 0.3, "C25": 9.6, "C35": -29.8, "C46": 5.7}, "density_g_per_cm3": 3.39}, "structure": {"cell": {"a": 7.8, "b": 6.81, "c": 7.316, "beta": 118.37}, "sites": [["Li", "4e", 0, 0.4245, 0.25], ["Ge", "4a", 0, 0, 0], ["F", "4e", 0, 0.9291, 0.25], ["F", "8f", 0.0358, 0.2499, 0.463], ["F", "8f", 0.2543, 0.0376, 0.1377]], "relaxed_in": "r²SCAN", "starting_structure": "a calculated one from the Alexandria database"}, "ground_state": {"method": "r²SCAN", "program": "dft", "energy_above_hull_meV_per_atom": 0, "magnetic_order": "none"}, "notes_on_the_results": {"notes": ["Hill's mean would give a bulk modulus of 18.5 GPa and a shear modulus of 9.6 GPa. Those may be far off, and don't count as results, since a strain in the proportions ε₁ = −0.3, ε₂ = 1, ε₃ = −0.2, ε₅ = −0.4 costs too little to tell whether the crystal is mechanically stable."]}, "run_times": {"this_property": ["r²SCAN relaxation in a fixed cell for the elastic constants, 9 runs (14 atoms, 120 k-points): from 12 s (1 step) to 2.0 min (5 steps) on 4 vCPUs, summing to 6.2 min."]}}